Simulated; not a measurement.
{"material": "amorphous SiO₂/largely crystalline HfO₂ with an oxide layer of 50% Dy and 50% Ta", "family": "dipole layers between amorphous silica and largely crystalline hafnia", "design": {"dopant": "Ta", "codopant": "Dy", "share": 50}, "added_cations_1e14_per_cm2": {"Dy": 3.63, "Ta": 3.63}, "method": "Learned potentials made this structure. NEP89 quenched the two films, and PET-MAD relaxed them, and then, with every mass set to 25 u, melted the middle of the stack at 5000 K, held it at 3200 K for 4.5 ps, cooled it to 1400 K in 9 ps and then to 100 K, and relaxed it. r²SCAN in our DFT code at 500 eV (PAW, Γ point, dipole correction) then relaxed it for up to 12 steps, towards 0.12 eV/Å. Atoms tagged 0 stayed where the potentials put them, and those tagged 2 moved as one body. The undoped stacks' and crystalline oxides' values were calculated beforehand in our DFT code, with the same PAW files. A threshold shift is the vacuum step of a blank, which is the same stack with a layer of HfO₂, less this stack's. The learned potential is poor for open 4f shells, so it melted Y in place of Dy, and only the DFT relaxation tells the two apart. There Dy is trivalent, with its 4f electrons held in the core, so their levels are left out of the gap.", "check_against_measurements": "This method missed its check: for six elements, differences between mean shifts were 0.32 V off, where 0.25 was allowed and predicting no change gives 0.44. That supports a large change's direction, and not its size. The other quantities are unchecked. Measured with Dy alone, in other stacks: about −0.25 V from a 1 nm cap, of which an unknown share reached the interface (Van Elshocht et al., Journal of Vacuum Science and Technology B 27, 209, 2009).", "limits": "There is no silicon channel, gate metal or fixed charge, and the layer was put at the interface by hand. The potentials have no explicit long-range electrostatics. PET-MAD's energies favour large dipoles more than r²SCAN's do, so it probably exaggerates differences between layers. The slab's free faces can set its gap. The melt's height is fixed by an assumed volume for each oxide, which the added thickness mostly repeats.", "note": "This is one small glass. Its step scatters from glass to glass by 0.6 to 1.2 V, depending on the layer, so only the mean of many is a prediction. A state's shares are as our DFT code divides it among the atoms, and another division would give other shares.", "caution": "Some of these results are doubtful; see the notes after them.", "zero_of_the_shifts": "The blank only adds HfO₂ to HfO₂, which should shift nothing, yet its vacuum step lies 0.26 ± 0.05 V from that of the stack with no layer, for an unknown cause. So the zero of these shifts is unsure by about that much, and those from the blank were mostly more negative than the measured ones. This layer's mean shift is negative from the blank and positive from the stack with no layer, so the calculation doesn't show which way it moves a threshold.", "threshold_shift_of_all_cells_V": {"mean": -0.116, "standard_error": 0.074, "cells": 128, "mean_from_the_stack_with_no_layer": 0.149}, "r2SCAN": {"vacuum_step_hafnia_less_silica_eV": -1.105, "slab_gap_eV": 4.032, "highest_filled_state_shares": {"O": 0.95, "Si": 0.01, "Hf": 0.01, "Ta": 0.0, "Dy": 0.03}, "lowest_empty_state_shares": {"O": 0.39, "Si": 0.0, "Hf": 0.3, "Ta": 0.31, "Dy": 0.0}, "threshold_shift_V": 0.078, "largest_force_left_eV_per_angstrom": 0.439, "dopants": {"Dy": {"effective_coordination_number": 5.87, "oxygen_bond_angstrom": 2.289, "share_of_its_oxygens_on_Si": 0.26, "share_of_its_oxygens_on_Hf": 0.63}, "Ta": {"effective_coordination_number": 4.63, "oxygen_bond_angstrom": 1.937, "share_of_its_oxygens_on_Si": 0.05, "share_of_its_oxygens_on_Hf": 0.8}}, "Si_O_Si_bridges": 45, "oxygens_on_one_Si": 6, "O_O_bonds": 0}, "structure_from_the_learned_potentials": {"cell_angstrom": [10.5, 10.5, 29.0], "elements": "O Si O Si O O O O O O Si O Si O O O O Si O Si O O O Si O O Si O O O O Si Si Si O O Si O Si O O O O O O O Si Si Si O Si O Si Si O Si O O O O Si O Si Si O O O O O O Si O O Hf O O O O O O O Hf O O Hf O O Hf Hf Hf Hf O O O O O Hf O O O O O Hf O Hf Hf Hf O Hf O Hf Hf O O O Hf O Hf Hf O O O O Hf O O O O O O Hf O O Hf O O Hf O O Hf Hf O O O O Ta Dy O O Ta O O Ta O Ta O O O O O Dy Dy O Dy O O O O", "tags": "100011000101101101011011100110011111000111001110001001111000010000000100112112122211122211122211212112212121122112112112212212222112221121122211111111111111111111111111", "positions_angstrom": [[1.173, 2.808, 10.347], [8.499, 0.38, 6.253], [6.005, 5.307, 7.845], [9.253, 5.872, 6.788], [6.058, 1.447, 11.834], [6.74, 3.507, 9.941], [2.183, 1.842, 8.034], [8.112, 10.235, 7.696], [0.698, 2.908, 6.114], [6.097, 9.132, 9.285], [9.8, 2.844, 6.961], [9.854, 6.251, 10.709], [0.988, 1.734, 9.153], [5.594, 0.103, 7.227], [7.059, 3.029, 13.886], [8.054, 0.499, 13.227], [1.512, 9.627, 7.703], [6.426, 8.273, 10.61], [10.091, 1.973, 8.297], [9.261, 7.294, 9.619], [4.492, 4.568, 9.638], [7.318, 10.379, 5.241], [6.685, 1.109, 9.371], [4.477, 5.645, 10.864], [6.376, 9.216, 11.98], [7.854, 5.862, 5.956], [1.434, 7.113, 5.939], [9.56, 9.946, 11.505], [2.919, 8.477, 9.629], [1.994, 0.681, 5.673], [9.397, 4.352, 7.327], [0.31, 9.517, 10.591], [9.187, 0.884, 12.135], [0.8, 2.957, 11.93], [8.618, 5.679, 13.295], [3.569, 8.526, 12.353], [5.011, 2.874, 6.038], [5.503, 6.865, 5.738], [4.252, 7.87, 5.746], [7.907, 7.737, 10.353], [1.26, 8.584, 11.562], [0.992, 0.322, 9.957], [9.069, 6.907, 8.052], [4.816, 9.271, 5.03], [10.281, 8.532, 9.452], [2.985, 6.305, 11.037], [6.985, 2.041, 10.607], [2.5, 8.381, 8.094], [2.096, 2.129, 6.429], [8.59, 2.023, 6.231], [2.75, 7.931, 11.145], [5.71, 4.23, 5.457], [5.738, 3.947, 8.722], [9.884, 5.745, 12.266], [8.52, 1.908, 11.06], [6.479, 0.181, 12.84], [10.327, 4.206, 12.084], [1.685, 7.072, 7.558], [0.053, 6.23, 5.82], [9.991, 10.393, 5.947], [1.025, 9.971, 6.172], [5.463, 6.965, 10.734], [6.66, 10.376, 8.409], [6.28, 5.552, 6.244], [3.852, 8.416, 7.213], [5.303, 1.534, 5.156], [3.381, 3.003, 6.004], [5.571, 2.79, 7.583], [1.128, 8.597, 5.344], [2.044, 3.121, 12.904], [5.718, 0.02, 5.604], [2.946, 6.941, 5.253], [4.147, 2.772, 14.31], [7.863, 2.622, 15.666], [6.421, 9.301, 22.15], [0.756, 7.163, 15.975], [5.656, 5.32, 15.026], [6.418, 4.054, 22.151], [5.65, 2.588, 19.41], [8.171, 3.728, 23.962], [8.171, 8.979, 23.963], [4.669, 5.168, 22.445], [7.121, 7.354, 18.333], [8.986, 2.668, 19.193], [9.906, 4.438, 19.692], [9.919, 9.302, 22.147], [1.177, 1.286, 23.91], [8.169, 10.417, 22.437], [2.424, 5.86, 16.011], [2.742, 2.14, 19.885], [6.835, 6.211, 16.514], [9.923, 1.327, 21.956], [4.671, 1.286, 23.909], [2.917, 4.055, 22.152], [3.185, 6.785, 14.522], [10.047, 5.681, 18.203], [4.671, 10.416, 22.438], [0.962, 4.644, 15.275], [1.168, 3.726, 23.97], [0.343, 6.6, 13.298], [5.665, 10.437, 14.18], [6.42, 6.578, 21.96], [2.919, 7.832, 23.542], [5.842, 5.158, 18.034], [2.919, 2.579, 23.537], [4.72, 3.431, 17.81], [9.92, 2.581, 23.538], [0.06, 1.605, 12.528], [2.142, 3.01, 14.882], [1.165, 8.979, 23.964], [1.17, 5.166, 22.444], [0.421, 7.443, 18.014], [4.438, 0.058, 20.311], [2.922, 1.332, 21.95], [8.281, 0.268, 20.173], [2.923, 6.011, 19.797], [4.666, 3.726, 23.966], [6.422, 6.22, 19.756], [9.688, 5.853, 15.044], [9.923, 4.051, 22.151], [8.163, 1.289, 23.907], [2.479, 6.462, 17.891], [1.176, 6.538, 23.914], [1.168, 10.418, 22.437], [1.129, 5.262, 20.392], [2.924, 6.582, 21.958], [2.918, 9.306, 22.155], [9.919, 6.578, 21.96], [8.172, 6.538, 23.915], [6.04, 2.592, 16.516], [6.268, 0.808, 19.653], [6.418, 1.328, 21.951], [4.671, 8.976, 23.963], [6.421, 7.83, 23.542], [9.998, 2.39, 15.204], [8.278, 4.58, 16.016], [9.92, 7.834, 23.539], [4.74, 5.34, 20.421], [4.244, 7.771, 19.755], [6.418, 2.581, 23.535], [8.172, 5.168, 22.442], [4.67, 6.535, 23.919], [3.134, 3.97, 19.196], [0.808, 2.694, 19.95], [8.101, 5.216, 20.29], [10.448, 0.766, 16.021], [7.714, 9.159, 17.029], [8.528, 7.189, 15.908], [0.087, 9.827, 14.904], [2.996, 9.173, 19.657], [6.025, 7.939, 15.947], [8.458, 0.726, 16.323], [10.015, 1.168, 19.691], [4.976, 4.841, 12.202], [5.449, 3.952, 13.811], [9.651, 8.847, 17.97], [3.491, 1.688, 18.111], [3.266, 9.384, 15.07], [1.887, 1.297, 15.809], [1.557, 7.91, 19.743], [4.846, 8.28, 14.128], [4.1, 0.262, 16.437], [6.062, 10.422, 17.924], [1.584, 8.42, 14.057], [2.949, 9.532, 17.907], [1.408, 0.191, 20.25], [3.292, 4.047, 16.329], [0.103, 0.809, 17.973]]}, "structure_after_r2SCAN": {"cell_angstrom": [10.5, 10.5, 29.0], "elements": "O Si O Si O O O O O O Si O Si O O O O Si O Si O O O Si O O Si O O O O Si Si Si O O Si O Si O O O O O O O Si Si Si O Si O Si Si O Si O O O O Si O Si Si O O O O O O Si O O Hf O O O O O O O Hf O O Hf O O Hf Hf Hf Hf O O O O O Hf O O O O O Hf O Hf Hf Hf O Hf O Hf Hf O O O Hf O Hf Hf O O O O Hf O O O O O O Hf O O Hf O O Hf O O Hf Hf O O O O Ta Dy O O Ta O O Ta O Ta O O O O O Dy Dy O Dy O O O O", "tags": "100011000101101101011011100110011111000111001110001001111000010000000100112112122211122211122211212112212121122112112112212212222112221121122211111111111111111111111111", "positions_angstrom": [[1.233, 2.919, 10.28], [8.499, 0.38, 6.253], [6.005, 5.307, 7.845], [9.253, 5.872, 6.788], [6.158, 1.536, 11.787], [6.856, 3.532, 9.842], [2.183, 1.842, 8.034], [8.112, 10.235, 7.696], [0.698, 2.908, 6.114], [6.154, 9.111, 9.308], [9.8, 2.844, 6.961], [10.046, 6.36, 10.593], [0.999, 1.79, 9.148], [5.594, 0.103, 7.227], [7.159, 3.375, 13.642], [8.175, 0.655, 13.177], [1.512, 9.627, 7.703], [6.504, 8.289, 10.658], [10.091, 1.973, 8.297], [9.307, 7.365, 9.58], [4.6, 4.595, 9.765], [7.318, 10.379, 5.241], [6.66, 1.118, 9.354], [4.569, 5.636, 11.04], [6.486, 9.31, 11.993], [7.854, 5.862, 5.956], [1.434, 7.113, 5.939], [9.663, 9.98, 11.528], [3.023, 8.471, 9.574], [1.994, 0.681, 5.673], [9.397, 4.352, 7.327], [0.348, 9.568, 10.528], [9.306, 0.958, 12.06], [0.867, 3.103, 11.858], [8.829, 6.004, 13.189], [3.646, 8.794, 12.199], [5.011, 2.874, 6.038], [5.503, 6.865, 5.738], [4.252, 7.87, 5.746], [7.981, 7.745, 10.392], [1.328, 8.607, 11.415], [1.041, 0.392, 9.96], [9.069, 6.907, 8.052], [4.816, 9.271, 5.03], [10.236, 8.666, 9.365], [3.098, 6.372, 11.114], [7.066, 2.083, 10.536], [2.5, 8.381, 8.094], [2.096, 2.129, 6.429], [8.59, 2.023, 6.231], [2.855, 7.99, 11.095], [5.71, 4.23, 5.457], [5.738, 3.947, 8.722], [10.079, 5.914, 12.162], [8.614, 1.89, 10.919], [6.612, 0.32, 12.789], [10.369, 4.333, 12.018], [1.685, 7.072, 7.558], [0.053, 6.23, 5.82], [9.991, 10.393, 5.947], [1.025, 9.971, 6.172], [5.58, 6.968, 10.934], [6.66, 10.376, 8.409], [6.28, 5.552, 6.244], [3.852, 8.416, 7.213], [5.303, 1.534, 5.156], [3.381, 3.003, 6.004], [5.571, 2.79, 7.583], [1.128, 8.597, 5.344], [2.093, 3.325, 12.86], [5.718, 0.02, 5.604], [2.946, 6.941, 5.253], [4.189, 2.623, 14.376], [8.252, 3.098, 15.289], [6.715, 10.078, 21.881], [1.03, 7.618, 15.656], [5.886, 5.762, 14.867], [6.712, 4.832, 21.882], [6.184, 3.166, 18.939], [8.465, 4.505, 23.693], [8.464, 9.757, 23.694], [4.962, 5.946, 22.176], [7.496, 7.995, 18.071], [9.246, 3.506, 18.967], [10.211, 5.242, 19.439], [10.213, 10.08, 21.878], [1.471, 2.063, 23.641], [8.463, 11.194, 22.168], [2.648, 6.23, 15.795], [2.985, 2.82, 19.61], [7.09, 6.636, 16.248], [10.216, 2.105, 21.687], [4.965, 2.063, 23.64], [3.211, 4.833, 21.883], [3.358, 7.033, 14.247], [10.331, 6.532, 17.965], [4.965, 11.193, 22.169], [1.128, 5.001, 15.327], [1.462, 4.503, 23.701], [0.627, 6.736, 13.129], [5.843, 10.627, 14.159], [6.714, 7.356, 21.691], [3.213, 8.609, 23.272], [6.115, 5.773, 17.84], [3.213, 3.356, 23.268], [5.026, 3.995, 17.56], [10.214, 3.359, 23.269], [0.145, 1.745, 12.414], [2.125, 3.261, 14.818], [1.459, 9.756, 23.695], [1.464, 5.944, 22.175], [0.809, 8.197, 17.618], [4.7, 0.779, 20.032], [3.216, 2.11, 21.68], [8.564, 0.983, 19.915], [3.23, 6.738, 19.511], [4.959, 4.503, 23.696], [6.724, 6.923, 19.487], [9.949, 6.294, 14.89], [10.217, 4.828, 21.882], [8.456, 2.066, 23.638], [2.737, 7.107, 17.584], [1.47, 7.316, 23.644], [1.462, 11.196, 22.167], [1.453, 6.013, 20.121], [3.218, 7.359, 21.688], [3.212, 10.084, 21.886], [10.213, 7.355, 21.691], [8.465, 7.315, 23.646], [6.284, 3.325, 16.027], [6.564, 1.354, 19.315], [6.712, 2.106, 21.682], [4.965, 9.753, 23.694], [6.714, 8.607, 23.273], [10.365, 2.712, 15.021], [8.599, 5.005, 15.839], [10.214, 8.612, 23.27], [5.022, 6.086, 20.166], [4.491, 8.503, 19.438], [6.712, 3.358, 23.266], [8.466, 5.945, 22.173], [4.964, 7.313, 23.65], [3.497, 4.65, 18.887], [1.106, 3.486, 19.676], [8.413, 5.981, 20.042], [10.618, 0.923, 15.867], [7.837, 9.638, 16.588], [8.751, 7.67, 15.625], [0.293, 10.24, 14.481], [3.242, 9.914, 19.352], [6.204, 8.331, 15.76], [8.622, 1.212, 15.999], [10.24, 2.008, 19.466], [4.922, 4.816, 12.412], [5.464, 4.044, 14.12], [10.156, 9.705, 17.108], [3.807, 2.325, 17.871], [3.452, 9.622, 14.851], [2.03, 1.509, 15.726], [1.799, 8.642, 19.424], [5.023, 8.434, 13.937], [4.261, 0.754, 15.921], [6.351, 10.958, 17.62], [1.779, 8.754, 13.802], [3.13, 10.164, 17.597], [1.725, 0.952, 19.982], [3.662, 4.478, 15.899], [0.244, 1.54, 17.802]]}, "notes_on_the_results": {"known_limit": "Where our DFT code holds a lanthanide's 4f shell in the core, it uses pslibrary's PAW files with an added f projector. That projector was set by agreement with VASP, so a repeat in VASP isn't wholly independent. "}, "run_times": ["melt and quench of 2 cells with the learned potential PET-MAD, 64 runs (168 atoms): 2,017 to 6,355 s each on 4 vCPUs (AMD EPYC, Intel Xeon).", "r²SCAN relaxation in our DFT code, 128 runs (168 atoms): 111 to 1,017 s each on 16 vCPUs (AMD EPYC, Intel Xeon).", "HSE06 single point in our DFT code, 4 runs (168 atoms): 610 to 1,222 s each on 16 vCPUs (AMD EPYC, Intel Xeon)."]}